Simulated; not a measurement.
{"formula": "Hg3CdTe4", "space_group": "P-43m", "property": "surface energy and work function", "of": {"face": "(1 0 0)", "termination": "half a plane of Hg, with 2 Te at 1.63 Å beneath it as cut"}, "method": {"name": "r²SCAN+rVV10 on a slab", "program": "dft", "known_error": "In our r²SCAN tests, work functions were 0.2 eV too low on average and up to 0.7 (37 faces of 16 crystals), and five elements' mean surface energies within 21% of measurement; compounds' are untested."}, "notes": ["The surface stress is rough: in our test on one face of a metal, it went from 0.8 to 1.9 N/m with the mesh and the thickness.", "The cut leaves half of one plane on each side, and a face that ends in a whole plane can have very different values.", "The cut breaks 9.4 Hg–Te (2.83 Å) bonds per nm², for the two new faces together.", "The slab is bare and stoichiometric. A learned potential (PET-OMat) chose its cut and starting positions, from which r²SCAN+rVV10 relaxed it. A reconstruction may have been missed, and no other thickness was tried.", "The values leave out spin–orbit coupling."], "caution": "Some of these results are doubtful; see the notes after them.", "structure": {"cell": {"a": 6.525}, "sites": [["Hg", "3c", 0, 0.5, 0.5], ["Cd", "1a", 0, 0, 0], ["Te", "4e", 0.2496, 0.2496, 0.2496]], "relaxed_in": "r²SCAN+rVV10", "starting_structure": "a calculated one from the Materials Project", "slab": {"atoms": 16, "thickness_A": 13.0, "surface_cell": {"a": 6.52, "b": 6.52, "gamma": 90.0}}}, "values": {"surface_energy_J_per_m2": 0.23, "work_function_eV": null, "tensile_surface_stress_averaged_over_directions_N_per_m": 0.4, "outer_atoms_move_out_from_slab_middle_A": {"Hg": -1.43}}, "ground_state": {"method": "r²SCAN+rVV10", "program": "dft", "energy_above_hull_meV_per_atom": 4, "magnetic_order": "none"}, "notes_on_the_results": {"notes": ["The crystal has next to no gap, but the slab has one of 1.28 eV, and its Fermi level is taken at the middle of that. So its levels are unreliable, and aren't given as values.", "Relaxing moves Hg atoms by up to 1.4 Å, so the values are of a face that has rearranged, and may no longer end as it was cut.", "The atoms of so soft a crystal can stay where the learned potential left them, with forces under the limit, so the outer atoms' moves are unsure.", "The remaining notes are on the crystal's structure and ground state.", "The ground state's bands, in r²SCAN+rVV10, touch or overlap only slightly, and that functional can close a real gap."]}, "run_times": {"this_property": ["The learned potential PET-OMat, first guess at the structure, which DFT may not use (8 atoms): 11 s on 4 vCPUs (Intel Xeon).", "The learned potential PET-OMat, screening and relaxations of candidate slabs, 3 runs (at most 112 atoms): from 45 s (1 face) to 2.8 min (9 faces) on 16 vCPUs (AMD EPYC), summing to 5.2 min.", "r²SCAN+rVV10 relaxation in a fixed cell (16 atoms, 36 k-points, cell with vacuum, 7 steps): 4 s on one H100 GPU.", "r²SCAN+rVV10 relaxation in a fixed cell, 4 runs (cell with vacuum): from 95 s (24 atoms, 24 k-points, 4 steps) to 5.9 min (64 atoms, 9 k-points, 8 steps) on 16 vCPUs, summing to 15 min.", "r²SCAN+rVV10 single point, 4 runs: from 54 s (16 atoms, 81 k-points, cell with vacuum) to 3.4 min (8 atoms, 810 k-points) on 4 vCPUs (Intel Xeon), summing to 7.4 min.", "r²SCAN+rVV10 single point, 5 runs: from 1.9 min (32 atoms, 36 k-points, cell with vacuum) to 3.4 min (64 atoms, 20 k-points, cell with vacuum) on 16 vCPUs (AMD EPYC), summing to 12 min.", "r²SCAN+rVV10 single point with band energies (16 atoms, 81 k-points, bands at 11 k-points, cell with vacuum): 4 s on one H100 GPU.", "r²SCAN+rVV10 single point with band energies, 4 runs (cell with vacuum): from 92 s (24 atoms, 54 k-points, bands at 14 k-points) to 6.0 min (64 atoms, 20 k-points, bands at 12 k-points) on 16 vCPUs (AMD EPYC), summing to 14 min.", "Together these used 13 vCPU-hours and 8 s of an H100.", "These runs were for 5 cuts of its faces together."]}}